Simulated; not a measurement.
{"formula": "TiH2", "space_group": "Fm-3m", "property": "relaxed structure and ground state", "method": {"name": "B3LYP", "program": "dft", "in_general": "The crystal is relaxed with density functional theory in a plane-wave PAW code, using B3LYP, a hybrid functional that was fitted to molecules, with a fifth of exact exchange, with spin. DFT starts from a learned potential's guess (PET-MAD or PET-OMat) where that lies near the starting structure, and from the starting structure too where the guess goes far. A few collinear magnetic orders are tried wherever a moment survives, and the relaxation keeps the starting symmetry unless such an order lowers it. All this is at 0 K, for perfectly ordered crystals, without zero-point energy, spin–orbit coupling, a Hubbard U or long-range dispersion forces. Here r²SCAN relaxes each crystal first and searches its magnetic orders. B3LYP then relaxes it again on a coarser k-mesh, and its energy is corrected to the usual mesh by the change that r²SCAN shows between the two. In HSE06, where we tested it, that leaves an error of about 2 meV per atom in an insulator, and up to 20 in a metal. Where both functionals give a crystal no moments and a gap of over 0.15 eV, and r²SCAN shows that the coarser mesh displaces its structure, that is corrected in the same way."}, "notes": ["B3LYP began from r²SCAN's result, and ran on a coarser k-mesh. Its energy is corrected to the usual mesh by the change that r²SCAN shows between the two, which in a metal leaves it uncertain by 5 to 20 meV per atom."], "structure": {"cell": {"a": 4.424}, "sites": [["Ti", "4a", 0, 0, 0], ["H", "8c", 0.25, 0.25, 0.25]], "relaxed_in": "B3LYP", "starting_structure": "a calculated one from the Materials Project", "before_relaxation": {"space_group": "Fm-3m", "cell": {"a": 4.409}, "sites": [["Ti", "4a", 0, 0, 0], ["H", "8c", 0.25, 0.25, 0.25]]}}, "values": {"volume_Å3_per_atom": 7.21, "density_g_per_cm3": 3.83, "band_gap_eV": 0.0, "magnetic_order": "ferromagnetic", "net_spin_moment_μB_per_formula_unit": 0.3, "largest_atomic_spin_moment_μB": 0.19}, "measured": ["Measured at an unlisted temperature, in space group I4/mmm: a = 3.193 Å and c = 4.267 Å (Yakel, Acta Crystallographica 11, 46, 1958; COD 2310984). That crystal had deuterium in place of hydrogen. The relaxed volume is 0.5% smaller. The relaxed crystal is more symmetric than the measured one: its cell's shape differs by strains of up to 3.8%."], "notes_on_the_results": {"notes": ["Relaxed TiH₂: space group Fm-3m, 3 atoms in the primitive cell, 7.21 Å³ per atom, 3.83 g/cm³", "Neighbours: Ti has 8 H at 1.92 Å and 12 Ti at 3.13 Å [TiH₈ cube]. H has 4 Ti at 1.92 Å.", "Formation energy: −0.483 eV per atom, from hcp Ti (space group P6_3/mmc) and H₂ molecules.", "Magnetism: ferromagnetic, with a net moment of 0.30 μB per formula unit (μ₀M = 0.160 T). The moments within atomic spheres, whose radii are about 0.4 of each atom's shortest bond and so grow with it, are Ti 0.19 μB. This order is the lowest that a search in r²SCAN found from four collinear starts. In r²SCAN itself, the best order with opposed spins lies 2.1 meV per Ti above parallel spins.", "r²SCAN had relaxed the crystal to 7.13 Å³ per atom.", "Band gap (B3LYP): none, so it is a metal."]}, "run_times": {"this_calculation": ["The learned potential PET-MAD, first guess at the structure, which DFT may not use (3 atoms): 11 s on 4 vCPUs (AMD EPYC).", "r²SCAN single point, 11 runs: from 2 s (3 atoms, 432 k-points, spin-polarised) to 4 s (3 atoms, 21×21×21 k-mesh, spin-polarised) on 4 vCPUs (AMD EPYC), summing to 31 s.", "r²SCAN relaxation, 3 runs (3 atoms): from 4 s (12×12×12 k-mesh, spin-polarised, 5 steps) to 7 s (21×21×21 k-mesh, spin-polarised, 4 steps) on 4 vCPUs (AMD EPYC), summing to 15 s.", "B3LYP single point, 4 runs (3 atoms, 10×10×10 k-mesh): from 11 s to 58 s (spin-polarised) on 16 vCPUs, summing to 1.9 min.", "PBEsol+U single point, 2 runs (3 atoms, 5×5×5 k-mesh, spin-polarised): 2 to 3 s each on 4 vCPUs (AMD EPYC).", "PBEsol+U search for the lowest filling of the orbitals (3 atoms, 5×5×5 k-mesh, spin-polarised, light settings): 1 s on 4 vCPUs (AMD EPYC).", "B3LYP relaxation, 2 runs (3 atoms, 10×10×10 k-mesh, 4 steps): 30 s and 1.9 min (spin-polarised) on 16 vCPUs.", "Together these used 74 vCPU-minutes."]}}